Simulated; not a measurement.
{"material": "amorphous Zr₈₅Ti₉Al₆ oxide", "family": "amorphous high-κ oxides", "design": {"base": "Zr", "second": "Ti", "second_percent": 9, "third": "Al", "third_percent": 6, "fourth": null, "fourth_percent": 0, "nitrogen": 0}, "nominal_atomic_percent": {"Al": 2.02, "O": 66.33, "Ti": 3.03, "Zr": 28.62}, "method": "One cell of this glass, which learned potentials quenched from the melt and DFT then relaxed. One cell's values scatter about the glass's. Springs kept the hot anions from pairing. So fast a quench leaves more disorder than a real glass has, and the composition may really crystallise or unmix. VASP then calculated the cells in r²SCAN+rVV10 at one k-point, without spin. A cell counts as relaxed if no force is over 0.15 eV/Å. A learned potential proposes how the ions follow a strain or a field, and directions in which it slides are pinned. That can leave one cell's modulus a fifth too high. The moduli are Voigt's averages, an upper bound. Neighbours are counted within 1.32 times the cation's usual distance to its three nearest anions, and their means are over the cations. The mean bond length averages each kind of bond's median. The formation energy is from the elements' crystals and molecules, whose runs had their own cutoff and k-meshes, with no correction. The electrons' responses are plain r²SCAN's. The spectrum is of independent electrons on a finer mesh, with the empty bands raised by HSE06's shift. Tauc's line is fitted where α is 30,000 to 200,000 per cm, and no gap is given where it ends well below the cells' lowest transitions. The index is at 633 nm, from ε∞ in a finite field, with that spectrum's dispersion.", "check_against_measurements": {"summary": "Against measurements on dense films and bulk glasses of oxides and oxynitrides, this method's mean error, and its root-mean-square error in a change, were: density 1% low and 5% (45 cases); Young's modulus 18% low and 21% (29 cases); index 1% high and 3% (34 cases); dielectric constant κ 3% low and 37% (76 cases); Tauc gap 13% low and 23% (31 cases, and 1 with no value). Over amorphous materials of all sorts, they were 1% high and 2% for 50 bond lengths, and 1% high and 13% for 53 coordination numbers. No formation energy or thermal conductivity was compared.", "properties": {"density": {"bar": "met", "least_change_taken_as_resolved": "12%"}, "Young's modulus": {"bar": "missed, with an error in a change of 21% (23% among films), against a bar of 11% and 64% for predicting no change", "least_change_taken_as_resolved": "26%"}, "refractive index": {"bar": "missed, with an error in a change of 4.1% among films, against a bar of 3.5% and 19% for predicting no change", "least_change_taken_as_resolved": "7%"}, "dielectric constant κ": {"bar": "missed, with an error in a change of 37% (45% among films), against a bar of 15% and 90% for predicting no change", "least_change_taken_as_resolved": "57%"}, "Tauc gap": {"bar": "missed, with an error in a change of 23%, against a bar of 9% and 39% for predicting no change", "least_change_taken_as_resolved": "26%"}, "mean bond length": {"bar": "missed, with an error in a change of 2.7% among films, against a bar of 2% and 22% for predicting no change", "least_change_taken_as_resolved": "4%"}, "mean coordination number": {"bar": "missed, with an error in a change of 13% (15% among films), against a bar of 10% and 69% for predicting no change", "least_change_taken_as_resolved": "17%"}}}, "known_limit": "In the comparison with measurements, five of nine films with much La or Zr had a calculated κ of 1.6 to 1.8 times the measured one, though two of LaLuO₃ had a third too little. So a rise in κ that comes from adding either may not be real.", "atoms_in_the_cell": {"Al": 2, "O": 65, "Ti": 3, "Zr": 28}, "density_g_per_cm3": 5.051, "youngs_modulus_gpa": 143.583, "mean_coordination": 6.273, "mean_bond_length_angstrom": 2.091, "formation_energy_ev_per_atom": -3.588, "bulk_modulus_gpa": 128.654, "shear_modulus_gpa": 54.636, "failures": [], "structure_from_the_learned_potential": {"cubic_cell_side_angstrom": 10.763, "positions_angstrom": {"Al": [[4.541, 6.338, 8.553], [6.165, 3.115, 5.061]], "O": [[8.205, 6.07, 6.828], [9.758, 0.25, 8.199], [5.936, 9.398, 1.344], [0.748, 6.881, 0.45], [3.739, 2.127, 7.906], [7.261, 7.838, 4.818], [1.808, 8.555, 7.124], [0.797, 4.04, 3.067], [4.461, 2.187, 10.417], [4.579, 7.067, 10.261], [5.962, 6.48, 2.125], [3.935, 10.391, 6.588], [2.654, 5.647, 4.392], [10.292, 3.206, 5.345], [1.441, 5.895, 6.675], [2.51, 2.532, 4.555], [1.946, 9.163, 1.414], [8.953, 0.06, 1.613], [6.572, 1.587, 1.583], [10.215, 7.834, 8.595], [6.691, 2.907, 9.068], [10.014, 8.394, 5.633], [3.756, 3.572, 2.444], [0.707, 2.401, 9.042], [4.447, 5.44, 6.903], [2.139, 8.579, 9.578], [8.795, 3.137, 2.038], [1.493, 0.037, 3.474], [4.229, 7.837, 7.613], [8.838, 2.721, 7.611], [7.885, 5.502, 4.159], [0.908, 0.531, 5.958], [3.834, 7.721, 2.328], [9.604, 0.286, 4.37], [6.917, 10.558, 3.938], [7.007, 10.714, 10.094], [8.143, 4.994, 10.388], [3.654, 0.585, 2.006], [1.894, 0.149, 8.158], [10.352, 5.781, 4.916], [7.708, 2.692, 4.377], [6.192, 5.608, 8.793], [1.637, 3.014, 6.799], [6.963, 0.186, 7.1], [4.716, 9.561, 4.163], [2.104, 8.428, 4.641], [10.725, 4.499, 0.307], [0.346, 1.583, 1.957], [0.899, 0.338, 10.561], [9.943, 5.328, 8.504], [3.927, 10.486, 9.796], [10.014, 9.135, 0.041], [5.046, 1.796, 5.402], [3.736, 4.792, 9.289], [8.007, 8.26, 2.365], [6.538, 3.94, 6.616], [2.702, 5.598, 1.361], [7.951, 7.524, 10.416], [2.113, 2.69, 0.509], [9.851, 5.985, 2.392], [8.836, 2.072, 10.284], [10.509, 8.859, 3.162], [4.855, 6.993, 4.666], [5.48, 4.526, 4.321], [5.76, 4.374, 0.661]], "Ti": [[0.147, 9.933, 4.791], [0.67, 5.35, 1.714], [3.128, 9.317, 8.08]], "Zr": [[5.737, 10.69, 5.602], [6.402, 6.271, 0.139], [10.291, 6.701, 6.846], [2.993, 9.41, 3.182], [5.169, 0.363, 0.565], [7.876, 1.079, 8.592], [6.051, 8.301, 3.174], [9.289, 4.166, 3.809], [2.726, 7.57, 0.495], [0.33, 9.649, 9.079], [7.971, 9.365, 0.601], [8.036, 4.535, 8.218], [3.752, 3.934, 0.433], [9.802, 6.518, 10.164], [2.633, 1.34, 9.623], [0.217, 10.27, 1.672], [9.159, 7.424, 3.875], [4.979, 3.675, 8.076], [4.201, 5.58, 3.116], [6.445, 5.992, 5.56], [1.314, 4.289, 5.218], [8.132, 1.083, 3.171], [7.408, 3.107, 0.556], [10.67, 1.98, 7.151], [10.7, 2.459, 0.136], [2.949, 7.115, 5.941], [2.822, 1.37, 6.21], [2.281, 2.02, 2.633]]}}, "structure_relaxed_by_dft": {"cubic_cell_side_angstrom": 10.762, "positions_angstrom": {"Al": [[4.556, 6.342, 8.548], [6.169, 3.113, 5.067]], "O": [[8.207, 6.066, 6.822], [9.756, 0.243, 8.195], [5.937, 9.4, 1.339], [0.769, 6.874, 0.436], [3.727, 2.134, 7.909], [7.253, 7.849, 4.824], [1.813, 8.545, 7.105], [0.796, 4.046, 3.06], [4.458, 2.184, 10.411], [4.585, 7.071, 10.253], [5.967, 6.479, 2.124], [3.932, 10.389, 6.588], [2.668, 5.627, 4.399], [10.289, 3.188, 5.331], [1.444, 5.891, 6.677], [2.51, 2.525, 4.556], [1.937, 9.158, 1.412], [8.951, 0.06, 1.621], [6.567, 1.592, 1.593], [10.211, 7.832, 8.604], [6.696, 2.913, 9.08], [10.003, 8.389, 5.631], [3.749, 3.573, 2.44], [0.702, 2.388, 9.033], [4.46, 5.45, 6.908], [2.123, 8.578, 9.565], [8.792, 3.135, 2.033], [1.485, 0.037, 3.48], [4.234, 7.842, 7.616], [8.836, 2.726, 7.608], [7.897, 5.522, 4.144], [0.904, 0.521, 5.952], [3.847, 7.733, 2.316], [9.588, 0.293, 4.371], [6.911, 10.56, 3.936], [7.008, 10.726, 10.102], [8.146, 4.992, 10.408], [3.645, 0.587, 2.005], [1.9, 0.144, 8.145], [10.352, 5.77, 4.923], [7.714, 2.71, 4.374], [6.201, 5.609, 8.802], [1.631, 3.017, 6.795], [6.962, 0.183, 7.11], [4.704, 9.565, 4.166], [2.104, 8.385, 4.62], [10.724, 4.501, 0.317], [0.34, 1.586, 1.955], [0.895, 0.339, 10.561], [9.942, 5.325, 8.509], [3.915, 10.47, 9.81], [10.014, 9.127, 0.056], [5.053, 1.792, 5.413], [3.743, 4.795, 9.287], [8.006, 8.266, 2.37], [6.54, 3.939, 6.621], [2.715, 5.607, 1.363], [7.95, 7.525, 10.42], [2.112, 2.686, 0.5], [9.861, 6.003, 2.377], [8.838, 2.068, 10.287], [10.505, 8.867, 3.168], [4.852, 6.996, 4.657], [5.493, 4.526, 4.32], [5.753, 4.371, 0.655]], "Ti": [[0.128, 9.936, 4.797], [0.68, 5.36, 1.714], [3.122, 9.313, 8.074]], "Zr": [[5.741, 10.676, 5.605], [6.404, 6.272, 0.141], [10.3, 6.7, 6.865], [2.981, 9.406, 3.184], [5.164, 0.364, 0.567], [7.884, 1.076, 8.591], [6.038, 8.312, 3.167], [9.291, 4.167, 3.798], [2.736, 7.581, 0.483], [0.32, 9.649, 9.086], [7.969, 9.367, 0.606], [8.037, 4.539, 8.213], [3.744, 3.934, 0.435], [9.797, 6.506, 10.186], [2.628, 1.338, 9.621], [0.213, 10.274, 1.675], [9.149, 7.427, 3.88], [4.986, 3.67, 8.084], [4.209, 5.579, 3.115], [6.456, 5.998, 5.548], [1.308, 4.289, 5.219], [8.122, 1.096, 3.164], [7.402, 3.109, 0.55], [10.665, 1.982, 7.134], [10.701, 2.462, 0.129], [2.964, 7.101, 5.939], [2.828, 1.369, 6.211], [2.273, 2.021, 2.636]]}}, "run_times": ["melt and quench on the learned potential PET-MAD-S 1.6 (with VASP's single points, to correct its pressure), 6 runs (98 to 101 atoms): 3,605 to 4,535 s each on 4 vCPUs (Intel Xeon).", "r²SCAN+rVV10 relaxation in VASP, 6 runs (98 to 101 atoms): 389 to 1,956 s each on 16 vCPUs (AMD EPYC, Intel Xeon).", "r²SCAN response to a field in VASP, 4 runs (98 to 101 atoms): 1,248 to 2,524 s each on 16 vCPUs (AMD EPYC, Intel Xeon).", "r²SCAN+rVV10 force constants in VASP, 4 runs (98 to 101 atoms): 696 to 947 s each on 16 vCPUs (AMD EPYC).", "r²SCAN+rVV10 elastic constants in VASP, 6 runs (98 to 101 atoms): 764 to 2,052 s each on 16 vCPUs (AMD EPYC, Intel Xeon).", "HSE06 levels in VASP, 4 runs (98 to 101 atoms): 213 to 297 s each on 16 vCPUs (AMD EPYC, Intel Xeon).", "r²SCAN optical spectrum in VASP, 4 runs (98 to 101 atoms): 850 to 1,341 s each on 16 vCPUs (AMD EPYC, Intel Xeon)."]}